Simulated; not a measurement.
{"formula": "Sr2CuO2Cl2", "space_group": "I4/mmm", "property": "the electronic permittivity and Born charges in a chosen functional, on the same structure", "method": {"name": "the electrons' response, starting from the crystal as relaxed in r²SCAN", "program": "our DFT code", "settings": {"functional": "hse06"}, "run_in": "HSE06", "as_run": ["Our DFT code calculated the response to a field by perturbation theory in HSE06, on the structure from r²SCAN, in its magnetic order and averaged over that order's domains."], "by_quantity": ["birefringence: HSE06, on the structure from r²SCAN, of the electrons alone, at long wavelengths; in size", "electronic permittivity: HSE06, on the structure from r²SCAN", "refractive index: HSE06, on the structure from r²SCAN, of the electrons alone, at long wavelengths"], "in_general": "Perturbation theory in the chosen functional, with no U, gives the electrons' response to a uniform field, with local fields and exchange and correlation. The structure and magnetic order stay the ground state's, so a difference between functionals is the electrons' alone. Against about 20 crystals' measurements, the mean permittivity in PBEsol was typically 10% high, in r²SCAN 4% high and in HSE06 2% off, more at narrow gaps. Our DFT code, or in a repeat VASP, gives the permittivity and the Born charges, and our own scripts impose the crystal's symmetry and the charges' sum rule, and take square roots for the indices."}, "values": {"electronic_permittivity_in_HSE06": 3.74, "refractive_index_in_HSE06": 1.935, "birefringence_in_HSE06": 0.141}, "structure": {"cell": {"a": 3.959, "c": 15.792}, "sites": [["Sr", "4e", 0, 0, 0.3933], ["Cu", "2a", 0, 0, 0], ["O", "4c", 0, 0.5, 0], ["Cl", "4e", 0, 0, 0.1822]], "relaxed_in": "r²SCAN", "starting_structure": "a measured one from the Crystallography Open Database"}, "notes_on_the_results": {"notes": ["Our DFT code calculated the response to a field by perturbation theory in HSE06, on the structure from r²SCAN, in its magnetic order and averaged over that order's domains.", "Electronic permittivity ε∞, with the ions held: 3.92 in the plane of a and b and 3.38 along c, with a mean of 3.74. Well below the gap and above the vibrations, the mean gives a refractive index of 1.935, and the birefringence is 0.141, with the lower index for a field along c.", "Born charges in e, as means over directions: Sr +2.47, Cu +2.04 (principal values +1.13, +2.50 and +2.50), O −2.20 (principal values −2.99, −1.96 and −1.65), Cl −1.29."]}, "run_times": {"this_calculation": ["Our DFT code, HSE06 single point (14 atoms, 36 k-points, spin-polarised): 20 s on 16 vCPUs (AMD EPYC).", "Our DFT code, HSE06 DFPT permittivity and Born charges with their ground state (14 atoms, 36 k-points, spin-polarised): 5.5 min on 32 vCPUs (AMD EPYC).", "Together these used 3.0 vCPU-hours."]}}